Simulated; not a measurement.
{"formula": "KSc2F7", "space_group": "Cmmm", "property": "lattice thermal conductivity", "of": {"temperature_K": 300}, "method": {"name": "harmonic phonons by finite displacements in r²SCAN", "program": "Our DFT code for the forces and phonopy 4.13 for the interpolation, with our own scripts for the force constants and sums", "known_error": "In our tests of r²SCAN, 11 of 136 crystals with a measured structure had an imaginary mode, and in 7 crystals whose lowest mode was at 20i to 73i cm⁻¹, VASP's lay within 9 cm⁻¹ of it."}, "notes": ["Wavevectors q are in the reciprocal axes of the conventional cell.", "The remaining notes are on the crystal's structure and ground state.", "The gap of a halide in r²SCAN is typically 25 to 35% too narrow, by our tests."], "caution": "Some of these results are doubtful; see the notes after them.", "structure": {"cell": {"a": 6.525, "b": 10.59, "c": 4.043}, "sites": [["K", "2a", 0, 0, 0], ["Sc", "4j", 0, 0.3068, 0.5], ["F", "2c", 0.5, 0, 0.5], ["F", "4i", 0, 0.2968, 0], ["F", "8q", 0.1893, 0.1444, 0.5]], "relaxed_in": "r²SCAN", "starting_structure": "a calculated one from the Materials Project"}, "values": {"conductivity_W_per_m_K": null}, "ground_state": {"method": "r²SCAN", "program": "our DFT code", "energy_above_hull_meV_per_atom": 0, "magnetic_order": "none"}, "notes_on_the_results": {"notes": ["No conductivity was calculated, since the Boltzmann equation needs every phonon to be real.", "There are imaginary modes at 3 of the 8 wavevectors that were calculated. The lowest calculated mode is 40i cm⁻¹ at q = (1/2, 1/2, 1/2). It has 93% of its kinetic energy on F. F moves furthest. So the crystal would distort at 0 K, unless zero-point motion prevents it. Heat can make such a structure stable, which harmonic phonons can't show."]}, "run_times": {"this_property": ["Our DFT code, r²SCAN single point, 13 runs (10 atoms, 128 k-points): 15 to 27 s each on 4 vCPUs (AMD EPYC), summing to 4.5 min.", "Our DFT code, r²SCAN single point, 53 runs: from 10 s (20 atoms, 4×4×4 k-mesh) to 34 s (40 atoms, 32 k-points) on 16 vCPUs (AMD EPYC), summing to 16 min.", "Our DFT code, r²SCAN DFPT permittivity and Born charges with their ground state (10 atoms, 72 k-points, further k-points of its own for the field's response): 9 s on 16 vCPUs (AMD EPYC).", "phonopy, phonon spectrum and thermal properties from given force constants (10 atoms): 3 s on 4 vCPUs (AMD EPYC).", "phonopy, phonon density of states from given force constants (10 atoms): 2 s on 4 vCPUs (AMD EPYC).", "Together these used 4.5 vCPU-hours."]}}